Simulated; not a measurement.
{"title": "Infrared bands before and after a step.", "sort": "elimination from an adsorbed fragment", "process": "epitaxy on Si from the vapour, or its doping, pretreatment or contamination", "equation": "SiH₃* → SiH* + H₂(g)", "surface": "Each dangling bond bears H, except at the reacting site. The site is two bonded surface atoms (Ge and Ge), of which the first bears SiH₃ and the second H. In the equation, * marks a group on the surface.", "series": [{"what_changes": "the reaction", "here": "SiH₃* → SiH* + H₂(g), at two bonded surface atoms (Ge–SiH₃ and Ge–H)"}, {"series": "elimination from an adsorbed fragment, as the face changes (reaction: SiH₃* → SiH* + H₂(g); crystal: Si; cover of the other sites: H; site's atoms: Ge and Ge)", "what_changes": "the face"}, {"what_changes": "the site's atoms", "here": "at two bonded surface atoms (Ge–SiH₃ and Ge–H)"}], "method": {"structures": "The slab has 5 atomic layers, and was built at the bulk's r²SCAN+rVV10 lattice constants. Its lowest layer is held, as is the underside's ending of H. The top's reconstruction and cover were chosen, and weren't tested against others. A learned potential (or in a few steps a rule) proposed the step's product, and r²SCAN+rVV10 in our DFT code relaxed it and the surface before the step. Lower forms may exist. The group at Si84 before the step was first turned by 30° about its bond to Ge5, from an eclipsed pose. The periodic cell is 11.53 by 10.87 Å at 90°, with about 10 Å of vacuum along z. For this record each method relaxed all but the 24 held atoms again, in that same cell, by our quasi-Newton optimiser on VASP's forces, to 0.015 eV/Å unless a doubt says otherwise.", "dft": "Plane-wave PAW DFT in VASP 6.6.1, with a cutoff of 520 eV, a 2×2 mesh of k-points shifted from Γ by 0.5 and 0.5 of a step, Gaussian smearing of 0.02 eV, a dipole correction, and no spin unless a note says so. A value is r²SCAN+rVV10's unless it names another method.", "vibrations": "Each method's force constants are from central differences of its forces, at ±0.03 Å, or ±0.015 Å for an H on C, N, O, F or another H. Only the atoms whose positions are listed move: the added and the reacting groups, some other groups whose bond to H the step stretches, shortens or turns, and some of the atoms that hold them. The others are held in place, and atoms that a translation of the slab relates share their constants.", "bands": "A band gathers nearby modes with one assignment, and gives their summed intensity and their mean wavenumber, weighted by the intensities of r²SCAN+rVV10's modes. Another method's modes, and those with every moving H replaced by D, are matched by overlap, and left out where that is poor. Modes under 300 cm⁻¹ aren't given, nor the slab's own, nor most that are dark because like groups move out of phase. A band's coupling is the kinetic energy that the held neighbours would have as free masses, as a share of its own. It's stated from 4%, where the band is less sure, and the band is left out from 8%, or from 30% for a ligand's own motion. Some that are given still lie among the slab's own phonons, and would mix with them.", "assignments": "Our code makes the assignments, by each bond's share of the potential energy and the bends' kinetic energies. Shares are rough for bends, and for bonds in a ring or a bridge, so a name with a share under half is unsure too. “On” lists a group's bonded neighbours, and a dash says nothing of a bond's order. Symmetric and antisymmetric compare a bridge's bonds to like atoms, and otherwise the like bonds of the atom that is named first. A force constant is the Cartesian one between the bond's two atoms, along the bond, and not a valence one.", "intensities": "An intensity is the usual double-harmonic one, per mole of cells, for only the named directions of the field. The normal one is from the slope of the whole cell's dipole, so it includes the slab's screening, and is that for a field in the vacuum. That slope is found from the forces in fields of ±0.1 V/Å. The in-plane one sums both directions, from PBEsol's Born charges by perturbation theory, with no dipole correction. These are rough on so few k-points, and what their sum misses zero by is taken off the slab's own heavy atoms. ", "anharmonicity": "“With anharmonicity” is an estimate for stretches of H, which takes each bond as a Morse oscillator whose exponent is from DFT's forces at ±0.06 Å, with one exponent for all of a carbon's H. It's rough for hydrogen-bonded groups."}, "known_errors": ["Against 31 measured bands of groups on semiconductors, r²SCAN+rVV10's wavenumbers (with anharmonicity for stretches of H, and otherwise harmonic) are a median 0.6% off, or 12 cm⁻¹, with 12 too high. 30 are within 6%, and the worst is 7% off. Of 23 differences of 20 cm⁻¹ or more between like bands, 23 have the right sign, and their median error is 30%. That passed our marks, which were a median of 2.5%, nine in ten within 6%, four signs in five, and differences to 50%.", "Intensities weren't checked on surfaces. In 21 measured bands of 8 small gases, r²SCAN+rVV10's are a median 18% off, and lie between 0.7 and 1.6 times the measured ones, which are themselves unsure by 10 to 20%.", "On 10 structures, letting one more shell of atoms move moved the bands above 1200 cm⁻¹ by a median of under 0.1% (at most 0.9%), and moved or split the lower ones by a median 0.7% (at most 7.4%). The former's intensities of over 10 km/mol changed by a median of under 1% (at most 87%).", "On 10 structures, a cutoff of 800 eV with finer grids (or on a metal a finer k-mesh and semicore shells) moved the bands above 1200 cm⁻¹ by a median 0.4% (at most 0.9%), and moved or split the lower ones by a median 0.2% (at most 2.1%). The former's intensities of over 10 km/mol changed by a median 3% (at most 25%).", "Wavenumbers are unscaled, and are for this one structure at rest, with its periodic images moving in phase. Overtones, Fermi resonances, line widths, temperature, other conformers and sites, and coupling to groups that are held are all left out."], "before_the_step": {"moving_atoms": "GeSi₃H₅", "modes_given": "15 of 27", "bands": [{"assignment": "antisymmetric Si–H stretch of SiH₃ on Ge", "at": "Si84", "modes": 2, "harmonic_per_cm": {"r²SCAN+rVV10": 2228, "rev-vdW-DF2": 2158, "PBEsol": 2152}, "range_per_cm": [2215, 2239], "with_anharmonicity_per_cm": 2151, "harmonic_with_D_per_cm": 1608, "normal_intensity_km_per_mol": {"r²SCAN+rVV10": 1.4, "rev-vdW-DF2": 0.5, "PBEsol": 0.2}, "bond_Å": {"r²SCAN+rVV10": 1.483, "rev-vdW-DF2": 1.494, "PBEsol": 1.498}, "force_constant_eV_per_Å2": 16.9}, {"assignment": "Si–H stretch of SiH₃ on Ge", "at": "Si84", "modes": 1, "harmonic_per_cm": {"r²SCAN+rVV10": 2197, "rev-vdW-DF2": 2127, "PBEsol": 2125}, "with_anharmonicity_per_cm": 2120, "harmonic_with_D_per_cm": 1566, "in_plane_intensity_km_per_mol": {"PBEsol": 1.2}, "bond_Å": {"r²SCAN+rVV10": 1.486, "rev-vdW-DF2": 1.497, "PBEsol": 1.501}, "force_constant_eV_per_Å2": 16.6}, {"assignment": "Si–H stretch of SiH on three Si", "at": "Si6 Si9", "modes": 2, "harmonic_per_cm": {"r²SCAN+rVV10": 2148, "rev-vdW-DF2": 2076, "PBEsol": 2074}, "range_per_cm": [2147, 2153], "with_anharmonicity_per_cm": 2069, "harmonic_with_D_per_cm": 1544, "bond_Å": {"r²SCAN+rVV10": 1.494, "rev-vdW-DF2": 1.507, "PBEsol": 1.51}, "force_constant_eV_per_Å2": 15.8}, {"assignment": "antisymmetric deformation of SiH₃ on Ge", "at": "Si84", "modes": 2, "harmonic_per_cm": {"r²SCAN+rVV10": 938, "rev-vdW-DF2": 905, "PBEsol": 883}, "harmonic_with_D_per_cm": 672}, {"assignment": "umbrella of SiH₃ on Ge", "at": "Si84", "modes": 1, "harmonic_per_cm": {"r²SCAN+rVV10": 860, "rev-vdW-DF2": 830, "PBEsol": 801}, "harmonic_with_D_per_cm": 636}, {"assignment": "bend of SiH on three Si", "at": "Si6 Si9", "modes": 4, "harmonic_per_cm": {"r²SCAN+rVV10": 630, "rev-vdW-DF2": 605, "PBEsol": 589}, "range_per_cm": [616, 645], "harmonic_with_D_per_cm": 471}, {"assignment": "rock of SiH₃ on Ge", "at": "Si84", "modes": 2, "harmonic_per_cm": {"r²SCAN+rVV10": 514, "rev-vdW-DF2": 493, "PBEsol": 480}, "range_per_cm": [513, 520], "harmonic_with_D_per_cm": 381, "normal_intensity_km_per_mol": {"r²SCAN+rVV10": 1.5, "rev-vdW-DF2": 1.4, "PBEsol": 1.4}}, {"assignment": "Ge–Si stretch of SiH₃ on Ge", "at": "Si84", "modes": 1, "harmonic_per_cm": {"r²SCAN+rVV10": 343, "rev-vdW-DF2": 328, "PBEsol": 336}, "harmonic_with_D_per_cm": 331, "normal_intensity_km_per_mol": {"r²SCAN+rVV10": 0.0, "rev-vdW-DF2": 0.0, "PBEsol": 0.0}, "in_plane_intensity_km_per_mol": {"PBEsol": 1.3}, "bond_Å": {"r²SCAN+rVV10": 2.386, "rev-vdW-DF2": 2.403, "PBEsol": 2.386}, "force_constant_eV_per_Å2": 8.1}], "agreement": "rev-vdW-DF2's wavenumbers lie a mean 3.6% below r²SCAN+rVV10's, and it agrees on the order of 6 of 6 pairs of bands 20 to 200 cm⁻¹ apart. PBEsol's wavenumbers lie a mean 4.8% below r²SCAN+rVV10's, and it agrees on the order of 6 of 6 pairs of bands 20 to 200 cm⁻¹ apart.", "positions_Å": "Ge5 5.81 2.74 13.71; Si6 9.61 2.70 13.61; Si9 7.69 6.81 13.62; H76 9.61 3.57 14.83; H79 7.72 5.93 14.82; Si84 5.97 3.67 15.91; H85 5.41 5.03 16.07; H86 5.23 2.73 16.79; H87 7.40 3.68 16.31"}, "after_the_step": {"moving_atoms": "GeSi₂H₃", "modes_given": "8 of 18", "bands": [{"assignment": "Si–H stretch of SiH on three Si", "at": "Si6", "modes": 1, "harmonic_per_cm": {"r²SCAN+rVV10": 2161, "rev-vdW-DF2": 2087, "PBEsol": 2091}, "with_anharmonicity_per_cm": 2082, "harmonic_with_D_per_cm": 1554, "bond_Å": {"r²SCAN+rVV10": 1.492, "rev-vdW-DF2": 1.505, "PBEsol": 1.507}, "force_constant_eV_per_Å2": 16.0}, {"assignment": "Si–H stretch of SiH on Ge", "at": "Si84", "modes": 1, "harmonic_per_cm": {"r²SCAN+rVV10": 2020, "rev-vdW-DF2": 1938, "PBEsol": 1935}, "with_anharmonicity_per_cm": 1942, "harmonic_with_D_per_cm": 1453, "bond_Å": {"r²SCAN+rVV10": 1.523, "rev-vdW-DF2": 1.539, "PBEsol": 1.544}, "force_constant_eV_per_Å2": 14.2}, {"assignment": "antisymmetric stretch of H on two Si", "at": "H79", "modes": 1, "harmonic_per_cm": {"r²SCAN+rVV10": 1607, "rev-vdW-DF2": 1562, "PBEsol": 1594}, "harmonic_with_D_per_cm": 1137}, {"assignment": "bend of H on two Si", "at": "H79", "share_percent": 78, "modes": 1, "harmonic_per_cm": {"r²SCAN+rVV10": 681, "rev-vdW-DF2": 648, "PBEsol": 682}, "harmonic_with_D_per_cm": 489}, {"assignment": "bend of SiH on three Si", "at": "Si6", "modes": 2, "harmonic_per_cm": {"r²SCAN+rVV10": 631, "rev-vdW-DF2": 608, "PBEsol": 587}, "range_per_cm": [622, 636], "harmonic_with_D_per_cm": 469, "normal_intensity_km_per_mol": {"r²SCAN+rVV10": 0.8, "rev-vdW-DF2": 1.3, "PBEsol": 1.6}}, {"assignment": "bend of SiH on Ge", "at": "Si84", "share_percent": 54, "mixed_with": "bend of SiH on three Si (33%)", "modes": 1, "harmonic_per_cm": {"r²SCAN+rVV10": 616, "rev-vdW-DF2": 589, "PBEsol": 573}, "harmonic_with_D_per_cm": 446}, {"assignment": "torsion of SiH on Ge", "at": "Si84", "share_percent": 49, "mixed_with": "bend of H on two Si (42%)", "modes": 1, "harmonic_per_cm": {"r²SCAN+rVV10": 528, "rev-vdW-DF2": 517, "PBEsol": 489}, "harmonic_with_D_per_cm": 385, "normal_intensity_km_per_mol": {"r²SCAN+rVV10": 1.7, "rev-vdW-DF2": 2.1, "PBEsol": 1.1}}], "strongest_left_out_for_their_coupling": ["bend of H on two Si"], "agreement": "rev-vdW-DF2's wavenumbers lie a mean 3.6% below r²SCAN+rVV10's, and it agrees on the order of 6 of 6 pairs of bands 20 to 200 cm⁻¹ apart. PBEsol's wavenumbers lie a mean 4.2% below r²SCAN+rVV10's, and it agrees on the order of 6 of 6 pairs of bands 20 to 200 cm⁻¹ apart.", "positions_Å": "Ge5 5.90 2.91 13.76; Si6 9.65 2.70 13.61; H76 9.70 3.59 14.81; H79 7.37 5.75 14.75; Si84 6.28 4.53 15.60; H86 7.61 3.85 15.92"}, "difference_spectrum": {"about": "r²SCAN+rVV10's harmonic spectrum of the moving groups alone, after the step less before, for a field along the normal, with Gaussian lines 20 cm⁻¹ wide at half height. A band that only shifts makes a loss beside a gain, though one of the two can be too low or too weak to be listed. Gases aren't included. Nor are any groups that were held, whose intensities can change by as much or more, as an adsorbate screens or turns them.", "peaks": [{"per_cm": 2197, "mostly": "Si–H stretch of SiH₃ on Ge"}, {"per_cm": 2170, "mostly": "Si–H stretch of SiH on three Si"}, {"per_cm": 2150, "mostly": "Si–H stretch of SiH on three Si"}, {"per_cm": 2020, "mostly": "Si–H stretch of SiH on Ge"}, {"per_cm": 1607, "mostly": "antisymmetric stretch of H on two Si"}], "held_groups": "By PBEsol's forces in fields of ±0.1 V/Å, and with each bond as a local mode, the held bonds' stretches' summed normal intensity goes from 10 to 11 km/mol for 1 Ge–H and from 48 to 40 km/mol for 8 Si–H."}, "run_times": ["r²SCAN+rVV10 relaxation in VASP, after a rough warm-up in PBEsol, 2 runs (85 to 87 atoms): 510 to 1,150 s each on 32 vCPUs (Intel Xeon).", "r²SCAN+rVV10 force constants and dipole derivatives by finite differences in VASP, after a rough warm-up in PBEsol, 5 runs (85 to 87 atoms): 1,723 to 5,231 s each on 32 vCPUs (AMD EPYC, Intel Xeon).", "r²SCAN+rVV10 forces in two fields along the normal in VASP, after a rough warm-up in PBEsol, 2 runs (85 to 87 atoms): 581 to 1,046 s each on 32 vCPUs (AMD EPYC).", "rev-vdW-DF2 relaxation in VASP, after a rough warm-up in PBEsol, 2 runs (85 to 87 atoms): 842 to 1,245 s each on 16 vCPUs (AMD EPYC).", "rev-vdW-DF2 force constants and dipole derivatives by finite differences in VASP, after a rough warm-up in PBEsol, 3 runs (85 to 87 atoms): 3,624 to 7,151 s each on 16 vCPUs (AMD EPYC, Intel Xeon).", "rev-vdW-DF2 forces in two fields along the normal in VASP, after a rough warm-up in PBEsol, 2 runs (85 to 87 atoms): 535 to 575 s each on 16 vCPUs (AMD EPYC).", "PBEsol relaxation in VASP, after a rough warm-up in PBEsol, 2 runs (85 to 87 atoms): 370 to 454 s each on 16 vCPUs (AMD EPYC, Intel Xeon).", "PBEsol force constants and dipole derivatives by finite differences in VASP, after a rough warm-up in PBEsol, 3 runs (85 to 87 atoms): 1,808 to 4,018 s each on 16 vCPUs (AMD EPYC, Intel Xeon).", "PBEsol Born charges by perturbation theory in VASP, after a rough warm-up in PBEsol, 2 runs (85 to 87 atoms): 2,183 to 2,257 s each on 16 vCPUs (AMD EPYC, Intel Xeon).", "PBEsol forces in two fields along the normal in VASP, after a rough warm-up in PBEsol, 2 runs (85 to 87 atoms): 358 to 382 s each on 16 vCPUs (AMD EPYC)."]}